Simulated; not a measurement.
{"formula": "ScVO2(SeO3)2", "space_group": "P2_1/c", "property": "electric field gradients and quadrupole couplings", "method": {"name": "r²SCAN", "program": "dft", "known_error": "In our tests on 74 crystals, 83 quadrupole couplings of various elements lay typically 10% from the measured ones, and within 25% four times in five, though small ones can be far off."}, "notes": ["The gradients are for atoms at rest. Vzz is the tensor's principal value of largest size. A coupling is the size of eQVzz/h, for the isotope's tabulated quadrupole moment Q (Stone, IAEA, INDC(NDS)-0833, 2021). A site's number counts its element's sites in the structure's order.", "The remaining notes are on the crystal's structure and ground state.", "A real form can lie above another if it is made at high pressure or temperature. DFT can also misrank two forms, as r²SCAN puts rutile above anatase, and hcp Co above bcc.", "In our tests on thirteen oxides of pentavalent V, the gap in r²SCAN was from 13% narrower than the measured one to 30% wider, and more often wider."], "caution": "The crystal's structure or ground state is in some doubt; see the notes after the results.", "structure": {"cell": {"a": 6.621, "b": 15.919, "c": 6.683, "beta": 92.87}, "sites": [["Sc", "4e", 0.0584, 0.1983, 0.3555], ["V", "4e", 0.3314, 0.0166, 0.3152], ["Se", "4e", 0.0417, 0.1049, 0.851], ["Se", "4e", 0.4338, 0.684, 0.9731], ["O", "4e", 0.0247, 0.1766, 0.0361], ["O", "4e", 0.07, 0.1818, 0.6776], ["O", "4e", 0.1205, 0.0688, 0.3676], ["O", "4e", 0.2088, 0.5809, 0.6926], ["O", "4e", 0.2511, 0.6836, 0.1374], ["O", "4e", 0.37, 0.2177, 0.3828], ["O", "4e", 0.4242, 0.0618, 0.1301], ["O", "4e", 0.4956, 0.5723, 0.9694]], "relaxed_in": "r²SCAN", "starting_structure": "a measured one from the Crystallography Open Database"}, "values": {"sites": {"Sc": {"Vzz_1e21_V_per_m2": -2.17, "asymmetry": 0.47, "isotope": "45Sc", "quadrupole_coupling_size_MHz": 11.5, "highest_NQR_line_MHz": 2.41}, "V": {"Vzz_1e21_V_per_m2": 4.27, "asymmetry": 0.19, "Vzz_axis": "at 85° to its shortest bond (to O)", "isotope": "51V", "quadrupole_coupling_size_MHz": 5.37, "highest_NQR_line_MHz": 1.15}, "Se1": {"Vzz_1e21_V_per_m2": -34.9, "asymmetry": 0.05}, "Se2": {"Vzz_1e21_V_per_m2": -36.1, "asymmetry": 0.43}, "O1": {"Vzz_1e21_V_per_m2": 14.2, "asymmetry": 0.15, "isotope": "17O", "quadrupole_coupling_size_MHz": 8.8, "highest_NQR_line_MHz": 2.63}, "O2": {"Vzz_1e21_V_per_m2": 13.7, "asymmetry": 0.18, "isotope": "17O", "quadrupole_coupling_size_MHz": 8.46, "highest_NQR_line_MHz": 2.52}, "O3": {"Vzz_1e21_V_per_m2": -4.4, "asymmetry": 0.6, "isotope": "17O", "quadrupole_coupling_size_MHz": 2.72, "highest_NQR_line_MHz": 0.77}, "O4": {"Vzz_1e21_V_per_m2": 13.3, "asymmetry": 0.14, "isotope": "17O", "quadrupole_coupling_size_MHz": 8.26, "highest_NQR_line_MHz": 2.47}, "O5": {"Vzz_1e21_V_per_m2": 13.4, "asymmetry": 0.21, "isotope": "17O", "quadrupole_coupling_size_MHz": 8.27, "highest_NQR_line_MHz": 2.46}, "O6": {"Vzz_1e21_V_per_m2": 13.7, "asymmetry": 0.24, "isotope": "17O", "quadrupole_coupling_size_MHz": 8.51, "highest_NQR_line_MHz": 2.52}, "O7": {"Vzz_1e21_V_per_m2": 3.42, "asymmetry": 0.58, "isotope": "17O", "quadrupole_coupling_size_MHz": 2.12, "highest_NQR_line_MHz": 0.601}, "O8": {"Vzz_1e21_V_per_m2": 11.9, "asymmetry": 0.6, "isotope": "17O", "quadrupole_coupling_size_MHz": 7.36, "highest_NQR_line_MHz": 2.08}}}, "ground_state": {"method": "r²SCAN", "program": "dft", "energy_above_hull_meV_per_atom": 7, "magnetic_order": "none"}, "notes_on_the_results": {"notes": ["By Löwdin's projections, V's d orbitals hold 3.26 electrons, and dxy + dx²−y² − (dxz + dyz)/2 − dz² is +0.23, with z along the axis of Vzz. These counts move charge from anions to cations, so they compare only between sites with like neighbours, and to about 0.03 electron. A positive imbalance makes Vzz more positive, but uneven p orbitals, which aren't counted, often outweigh it.", "The remaining notes are on the crystal's structure and ground state.", "The crystal lies 7 meV per atom above another structure of this formula, a measured one (COD 4336278) in space group P2_1/c too but with its atoms arranged differently."]}, "run_times": {"this_property": ["r²SCAN single point with electric field gradients (48 atoms, 60 k-points): 20 s on 16 vCPUs (AMD EPYC).", "r²SCAN single point (48 atoms, 60 k-points): 48 s on 16 vCPUs (AMD EPYC).", "Together these used 18 vCPU-minutes."]}}